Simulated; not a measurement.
{"film": "amorphous HfO₂", "guest": "Al", "method": "Plane-wave PAW DFT in our DFT code, at Γ, in fixed periodic cells with one added atom of the guest. Many starts were proposed by a learned potential, and r²SCAN found every structure here, with a cutoff of 330 eV, coarse grids and a held total spin. Energies are single points at those structures, with a free spin and the program's search for lower electronic states, in r²SCAN, r²SCAN+rVV10 and PBEsol at 570 eV, and in HSE06 and DD-PBE0 at 510 eV. (The cutoffs are smooth, and the program's warnings quote their upper ends, 10% higher.) Another method may prefer another site, spin or path than r²SCAN's. DD-PBE0 is PBE0 with 1/ε∞ of exact exchange, here 0.23. A full shell with a wide gap was tested for a magnetic state only in r²SCAN. There is no spin–orbit coupling, and no thermal or zero-point term. A cell's highest filled and lowest empty Kohn–Sham levels are given where they lie at the guest, shifted for its images, which can put them outside the gap.", "cells": "The film is modelled by 6 periodic cells, with no surface, which were chosen from 12 for a low energy and a wide gap. First the learned potential PET-MAD-S 1.6 quenched them from the melt at a median rate of about 70 K/ps, with springs to keep hot anions from pairing. r²SCAN, in an earlier build of our DFT code, then aged each by keeping whichever of over 100 local disturbances lowered it, and r²SCAN+rVV10 relaxed it to zero stress. This record uses 4 of them.", "check_against_measurements": "We found no measured energy of solution or charge level to check these against. Ten ions' bonds in silica, two silicate glasses and As₂Se₃ were a mean of 3.7% from those in X-ray absorption, and mostly too long, which missed our mark of 3%. The measured ions have compensating charges nearby, which these lack, and six are in a glass of another composition.", "known_errors": "Cells scatter by a median 0.14 eV, and in 10 trials another seed's first search moved the stablest energy by a mean of 0.15 eV (each about 6% of a typical one), and at worst by 0.65 eV. In cells four times as large, 9 energies at charge +1 moved by a mean of 0.02 eV (about 1%), 16 at +2 by 0.10 eV (2%), and 10 at higher charges by 0.25 eV (5%), and at worst by 0.53 eV. About a tenth of charged sites have a potential that is centred away from the guest, and can be further off. VASP's r²SCAN, at the same structures, differed from 21 energies of solution by a mean of 0.04 eV (1.5%). A search twice as hard found a site over 0.1 eV lower for 16 of 81 charges, and ended that much higher for 3. Real films have rarer and deeper sites, and other defects, than a few small cells do, and their density may differ.", "film_alone": {"atoms_in_a_cell": {"Hf": 36, "O": 72}, "density_g_per_cm3": 9.71, "r²SCAN_permittivity_at_Γ_as_a_median_of_three_cells": {"static": 19.0, "optical": 4.43}, "gap_at_Γ_eV": {"r²SCAN": 4.46, "r²SCAN+rVV10": 4.43, "PBEsol": 3.91, "HSE06": 5.57, "DD-PBE0": 6.14}}, "definitions": "An energy of solution is that of moving one atom from its own crystal (fcc Al, relaxed in each semilocal method on a dense mesh), or from the vacuum, to the lowest site found in a cell. Any electrons go to or from the middle of that method's gap. A real contact sets another Fermi level, and each eV higher adds the charge × 1 eV, so a negative energy needn't mean that the metal dissolves. A charge is the whole cell's, and needn't be the guest's oxidation state. Its images are corrected by Kumagai and Oba's scheme. Charges from 0 to +3 were tried. A learned potential relaxed over 100 starts in a cell, in its voids and its bonds, and at each charge r²SCAN relaxed the lowest few and some others. In cell 1 r²SCAN also started from low sites found there for Ti, Li and Ru. In cell 3 r²SCAN also started from low sites found there for Ge and Au. In cell 4 r²SCAN also started from low sites found there for Nb, Ga and Mn. The guest replaces no atom, so a slow reaction with the film could end lower. A charge has values only if r²SCAN leaves no loose electron, hole or spin in the film in at least half of the cells, though the film's own bonds may take up or give a pair of electrons. A level under 0 or over the gap lies in a band. Two of the film's atoms count as bonded up to 0.33 Å over their covalent radii's sum, unless both are Si, Ge, B or P and they share two or more N, O or C neighbours. A bond is listed as broken or made only if their distance also changes by over 0.5 Å, and a metal's contacts with metals, Si or Ge aren't listed.", "stablest_charge_at_mid-gap": {"r²SCAN": "+3", "r²SCAN+rVV10": "+3", "PBEsol": "+3", "HSE06": "+3", "DD-PBE0": "+3"}, "its_mean_energy_of_solution_eV": {"from_its_crystal": {"r²SCAN": -3.65, "r²SCAN+rVV10": -3.81, "PBEsol": -3.48}, "from_the_free_atom": {"r²SCAN": -7.24, "r²SCAN+rVV10": -7.55, "PBEsol": -7.29, "HSE06": -7.62, "DD-PBE0": -7.55}}, "references'_moments_μB": {"the_free_atom": 1.0}, "methods_agree_on": {"the_sign_from_its_crystal": true, "the_sign_from_the_free_atom": true}, "by_charge": {"+3": {"mean_from_its_crystal_eV": {"r²SCAN": -3.65, "r²SCAN+rVV10": -3.81, "PBEsol": -3.48}, "mean_from_the_free_atom_eV": {"r²SCAN": -7.24, "r²SCAN+rVV10": -7.55, "PBEsol": -7.29, "HSE06": -7.62, "DD-PBE0": -7.55}, "r²SCAN_lowest_sites": {"cell 1": {"from_its_crystal_eV": -3.11, "charge_correction_in_that_eV": 0.64, "film's_bonds_changed": {"broken": {"Hf–O": 6}, "made": {"Hf–O": 5}}, "neighbours_Å": "O 1.81, O 1.82, O 1.84, O 1.88, O 1.92, O 1.99", "guest's_Bader_charge_e": 2.59, "cell's_moment_μB": 0, "atoms_within_3.6_Å_of_the_guest_xyz": "O -0.32 0.63 -1.67; O -0.14 -1.64 -0.78; O -1.69 0.66 0.32; O 1.78 -0.49 0.35; O 0.60 1.77 0.44; O -0.19 -0.94 1.74; Hf -2.24 -0.85 1.67; Hf 0.94 2.23 -1.68; Hf 1.74 -0.17 2.42; Hf -1.00 2.19 1.80; Hf 1.36 -2.67 0.24; Hf 0.68 -0.98 -2.78; O 2.00 0.69 -2.52; Hf -2.46 1.89 -1.26; O 0.38 1.36 3.06; O 2.40 -1.77 -1.68; O -2.83 -2.02 0.04; Hf 3.37 0.08 -1.08"}, "cell 2": {"from_its_crystal_eV": -4.28, "charge_correction_in_that_eV": 0.7, "film's_bonds_changed": {"broken": {"Hf–O": 23}, "made": {"Hf–O": 26}}, "neighbours_Å": "O 1.84, O 1.87, O 1.95, O 1.99, O 2.03, O 2.05", "guest's_Bader_charge_e": 2.6, "cell's_moment_μB": 0, "atoms_within_3.6_Å_of_the_guest_xyz": "O -0.94 1.57 0.19; O 1.35 0.46 -1.21; O -1.29 -1.33 0.61; O -1.17 0.01 -1.61; O 1.30 -1.51 0.39; O 0.35 -0.02 2.02; O 2.37 1.52 0.96; Hf 0.01 -2.34 1.94; Hf -2.89 -0.88 -0.52; O 0.38 -2.24 -2.06; Hf 2.51 -0.27 1.95; Hf -1.65 2.13 -1.91; Hf 1.70 -0.86 -2.80"}, "cell 3": {"from_its_crystal_eV": -2.81, "charge_correction_in_that_eV": 0.68, "film's_bonds_changed": {"broken": {"Hf–O": 7}, "made": {"Hf–O": 4}}, "neighbours_Å": "O 1.80, O 1.81, O 1.91, O 1.93, O 1.94, O 2.10", "guest's_Bader_charge_e": 2.6, "cell's_moment_μB": 0, "atoms_within_3.6_Å_of_the_guest_xyz": "O 0.47 0.32 -1.70; O -1.72 0.46 0.34; O 1.06 1.51 0.52; O -0.66 -1.81 -0.13; O 0.28 -0.73 1.77; O 1.88 -0.94 -0.02; Hf 2.21 0.27 1.83; Hf 0.97 -2.66 0.95; Hf -2.34 -1.21 1.47; Hf 2.35 -0.57 -1.97; Hf 1.04 2.96 -0.93; O -0.38 2.57 -2.28; Hf -1.73 -2.64 -1.71"}, "cell 4": {"from_its_crystal_eV": -4.43, "charge_correction_in_that_eV": 0.47, "film's_bonds_changed": {"broken": {"Hf–O": 35}, "made": {"Hf–O": 32}}, "neighbours_Å": "O 1.80, O 1.83, O 1.87, O 1.87, O 1.88", "guest's_Bader_charge_e": 2.59, "cell's_moment_μB": 0, "atoms_within_3.6_Å_of_the_guest_xyz": "O 0.81 0.63 1.48; O 1.19 -0.79 -1.15; O -0.31 1.42 -1.18; O -0.39 -1.75 0.53; O -1.67 0.42 0.75; O -1.54 -0.62 -2.01; Hf -2.45 -1.43 0.66; Hf 1.41 -2.60 -0.09; O 2.16 2.24 -0.07; Hf -1.93 2.38 0.60; Hf 0.19 -1.39 -2.85; O 2.16 -1.80 1.71; Hf 1.12 2.62 1.70; Hf 1.08 2.89 -1.71; O -0.14 3.53 0.11; Hf -1.70 1.40 -2.77"}}}}, "charges_with_no_value": {"0": "In r²SCAN an electron lies in the film, away from the guest, in most or all of the cells.", "+1": "In r²SCAN an electron lies in the film, away from the guest, in most or all of the cells.", "+2": "In r²SCAN an electron lies in the film, away from the guest, in most or all of the cells."}, "doubts": ["Some of these results are doubtful; see the notes after them."], "notes_on_the_results": {"doubts": ["At charge +3 in cell 2, the film ends 0.22 eV lower in r²SCAN once the guest is taken out again, and that gain isn't counted."]}, "run_times": ["the guest's starting places, by geometry alone, 4 runs: 8 to 10 s each on 4 vCPUs (AMD EPYC).", "relaxations with a learned potential, and not DFT, 32 runs (109 atoms): 4 to 24 s each on one shared H100.", "relaxations at each charge, in r²SCAN at the searches' cutoff, in our DFT code, 4 runs (109 atoms): 37 to 75 s each on one H200.", "relaxations at each charge, in r²SCAN at the searches' cutoff, in our DFT code, 9 runs (109 atoms): 182 to 635 s each on 4 vCPUs (AMD EPYC, AMD EPYC 9755, Intel Xeon).", "relaxations of the film with the guest taken out, in r²SCAN at the searches' cutoff, in our DFT code, 8 runs (108 atoms): 259 to 519 s each on 4 vCPUs (AMD EPYC, AMD EPYC 9755, Intel Xeon).", "single points in r²SCAN, with the search for lower states, in our DFT code, 8 runs (108 atoms): 87 to 367 s each on 8 vCPUs (AMD EPYC, AMD EPYC 9755).", "single points in r²SCAN, then r²SCAN+rVV10, then PBEsol, with the search for lower states, in our DFT code, 12 runs (108 to 109 atoms): 116 to 580 s each on 8 vCPUs (AMD EPYC, AMD EPYC 9755, Intel Xeon).", "single points in HSE06, then DD-PBE0, with the search for lower states, in our DFT code, 4 runs (108 atoms): 16 to 25 s each on one H200.", "single points in HSE06, then DD-PBE0, with the search for lower states, in our DFT code, 7 runs (109 atoms): 17 to 70 s each on one H100.", "single points in HSE06, then DD-PBE0, with the search for lower states, in our DFT code (109 atoms): 331 s on 16 vCPUs (Intel Xeon).", "the free atom in r²SCAN, in our DFT code (1 atoms): 227 s on 8 vCPUs (AMD EPYC).", "the free atom in r²SCAN+rVV10, in our DFT code (1 atoms): 298 s on 8 vCPUs (AMD EPYC).", "the free atom in PBEsol, in our DFT code (1 atoms): 52 s on 8 vCPUs (AMD EPYC).", "the free atom in HSE06, in our DFT code (1 atoms): 107 s on 8 vCPUs (AMD EPYC).", "the free atom in DD-PBE0, in our DFT code (1 atoms): 117 s on 8 vCPUs (AMD EPYC).", "the guest's own crystal, relaxed in r²SCAN, in our DFT code (1 atoms): 9 s on 8 vCPUs (AMD EPYC).", "the guest's own crystal, relaxed in r²SCAN+rVV10, in our DFT code (1 atoms): 8 s on 8 vCPUs (AMD EPYC).", "the guest's own crystal, relaxed in PBEsol, in our DFT code (1 atoms): 6 s on 8 vCPUs (AMD EPYC)."]}